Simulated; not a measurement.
{"material": "Fd-3m Ca₂Ta₂O₇(110) on Pnma GeSe(001)", "family": "junctions of semiconductors and insulators", "design": {"substrate": "GeSe", "film": "Ca2Ta2O7", "fit": 1}, "method": "One abrupt interface between two stoichiometric slabs in vacuum, at 0 K, with the film strained to the substrate. Indices are on the axes of each space group's standard setting. Each crystal was relaxed beforehand in r²SCAN+rVV10 in VASP. The learned potential PET-MAD ranked its faces and endings, and with D3 chose the arrangement, and but for magnetic metals and some other magnets set the film's thinning and inner displacements and each slab's far face, which DFT holds as they are. r²SCAN+rVV10 in our DFT code (PAW, 480 eV, dipole correction) relaxed up to 6 Å on each side of the interface, and the same atoms of each slab alone, for up to three pairs of endings. The values are those of the pair with the highest work of separation less the cost of its two cuts, which is the potential's less what the bare slabs gain in DFT. Band edges are those of the unstrained bulk crystals in HSE06, plus any spin–orbit shift from r²SCAN in VASP, lined up by the atoms' potentials in each slab's middle, and followed to the interface along any field there.", "check_against_measurements": {"summary": "The valence offsets were compared with published measurements on 103 pairs, whatever face was measured, and the conduction offsets on 40, many of them derived from measured gaps. They were 0.91 and 0.93 eV off (root mean square). Half of the valence offsets were within 0.38 eV, but 19 missed by over 1 eV, and the worst by 3.9 eV. Sorted afterwards, those with a face that is said to be made neutral by a partly filled plane, or with a warning of a field, did no better than predicting no change, and those with a gap of over 6 eV were about 1.2 eV off. The work and the dipole are unchecked. About a fifth of the library was added after this comparison: most of its magnets, ordered alloys and semimetals, every crystal of over 24 atoms, and those with Pr, Nd or a noble gas.", "properties": {"valence offset": {"bar": "missed, with a mean error in a change of 0.92 eV, against a bar of 0.35 and 1.76 for predicting no change", "least_change_taken_as_resolved": "0.95 eV"}, "conduction offset": {"bar": "missed, with a mean error in a change of 0.70 eV, against a bar of 0.35 and 1.42 for predicting no change", "least_change_taken_as_resolved": "0.95 eV"}}}, "known_limit": "Our DFT code often warns that a k-mesh, which is shifted off Γ, lacks the crystal's symmetry. For 107 bulk crystals with that warning, the HSE06 gaps were within 0.1 eV of VASP's. Its effect on the slabs is untested.", "warnings": ["Nothing tests how far the two crystals would react in time, or whether this interface could be grown. Other faces, endings or oxygen contents can give very different values."], "caution": "Some of these results are doubtful; see the notes after them.", "substrate": {"formula": "GeSe", "space_group": "Pnma", "lattice_lengths_A": [10.904, 3.785, 4.571], "face": "(001)", "cells_in_the_ending": 1, "outer_planes_before_relaxing": "Ge, Se₂ at 1.8 Å, Ge at 2.3 Å", "on_the_relaxed_bare_face": "each element's outermost atom lies at a depth of 0.0 Å for Ge and 1.2 Å for Se", "hse06_gap_eV": 1.33, "r2scan_rvv10_gap_without_spin_orbit_coupling_eV": 1.04, "spin_orbit_coupling_included": true, "bare_ionisation_energy_eV": 4.86, "bare_electron_affinity_eV": 3.53}, "film": {"formula": "Ca2Ta2O7", "space_group": "Fd-3m", "lattice_lengths_A": [10.412, 10.412, 10.412], "face": "(110)", "cells_in_the_ending": 1, "outer_planes_before_relaxing": "O₂, CaTa at 0.4 Å, O₂ at 0.8 Å, Ca₂Ta₂O₆ at 2.3 Å (the cut goes through a plane of O₄, and leaves it partly filled, with O₂)", "on_the_relaxed_bare_face": "each element's outermost atom lies at a depth of 0.0 Å for O, 0.7 Å for Ta and 0.8 Å for Ca", "note": "The lattice lengths are the unstrained crystal's, and the bare levels the strained film's.", "hse06_gap_eV": 3.71, "r2scan_rvv10_gap_without_spin_orbit_coupling_eV": 2.78, "spin_orbit_coupling_included": true, "bare_ionisation_energy_eV": 6.53, "bare_electron_affinity_eV": 2.81}, "fit": "1 cell of Ca₂Ta₂O₇(110) on 2 of GeSe(001), with [1-10] along [010], in 82.6 Å² and 190 atoms; the film is strained by +4.7% and +2.8% in the plane and −1.9% along its normal", "values": {"valence_offset_eV": -1.97, "conduction_offset_eV": 0.41, "work_of_separation_J_per_m2": 0.72, "shortest_distance_across_A": 1.8, "interface_dipole_eV": -0.31, "alignment": "straddling (type I), with the lower conduction edge in GeSe and the higher valence edge in GeSe"}, "standard_errors": {}, "definitions": {"valence_offset_eV": "The film's valence edge less the substrate's.", "conduction_offset_eV": "The film's conduction edge less the substrate's.", "work_of_separation_J_per_m2": "The energy to part the interface into two relaxed slabs, with the film still strained.", "shortest_distance_across_A": "The shortest distance between an atom of the substrate and one of the film.", "interface_dipole_eV": "How far joining raises the film's levels against the substrate's, from where a common vacuum level puts them."}, "search": ["the learned potential PET-MAD, with D3's dispersion, relaxed 32 placings, and has a work of separation of 0.73 J/m² for this one", "GeSe ends, before relaxing and in one cell of its face, in Ge, Se₂ at 1.8 Å, Ge at 2.3 Å", "Ca₂Ta₂O₇ ends, before relaxing and in one cell of its face, in O₂, CaTa at 0.4 Å, O₂ at 0.8 Å, Ca₂Ta₂O₆ at 2.3 Å (the cut goes through a plane of O₄, and leaves it partly filled, with O₂)"], "other_endings": [], "bonding": "shortest distance across 1.80 Å (O–Ge, the film's atom first); contacts within 1.17 times their covalent radii and 0.7 Å of both atoms' shortest: O–Ge 1.2 per nm² at 1.80 Å, Ta–Ge 2.4 per nm² at 2.79–2.99 Å, Ca–Ge 1.2 per nm² at 2.96 Å, Ca–Se 2.4 per nm² at 3.17–3.43 Å", "structure": {"cell_A": [[7.571, 0.0, 0.0], [0.0, 10.904, 0.0], [0.0, 0.0, 56.0]], "symbols": "Ge Se Se Ge Ge Se Se Ge Ge Se Se Ge Ge Se Se Ge Ge Se Se Ge Ge Se Se Ge Ge Se Se Ge Ge Se Se Ge Ge Se Se Ge Ge Se Se Ge Ge Se Se Ge Ge Se Se Ge Ge Se Se Ge Ge Se Se Ge Ge Se Se Ge Ge Se Se Ge Ge Se Se Ge Ge Se Se Ge Ge Se Se Ge Ge Se Se Ge O O Ca Ta O O Ca Ca Ta Ta O O O O O O O O O O Ca Ca Ta Ta O O O O Ca Ca Ta Ta O O O O O O O O O O Ca Ca Ta Ta O O O O Ca Ca Ta Ta O O O O O O O O O O Ca Ca Ta Ta O O O O Ca Ca Ta Ta O O O O O O O O O O Ca Ca Ta Ta O O O O Ca Ca Ta Ta O O O O O O O O Ca Ta O O", "substrate_atoms": 80, "positions_from_the_learned_potential_A": [[2.84, 0.51, 6.98], [0.95, 1.53, 8.34], [2.84, 9.2, 8.26], [0.94, 4.1, 8.8], [0.94, 9.58, 9.94], [2.84, 3.81, 10.47], [0.95, 7.09, 10.55], [2.84, 1.29, 11.12], [2.84, 6.82, 12.25], [0.95, 1.61, 12.81], [2.84, 9.29, 12.91], [0.95, 4.11, 13.39], [0.95, 9.56, 14.61], [2.84, 3.84, 15.09], [0.95, 7.06, 15.2], [2.84, 1.34, 15.68], [2.84, 6.8, 16.9], [0.95, 1.61, 17.38], [2.84, 9.29, 17.48], [0.95, 4.11, 17.96], [0.95, 9.56, 19.18], [2.84, 3.84, 19.66], [0.95, 7.06, 19.77], [2.84, 1.34, 20.25], [2.84, 6.8, 21.47], [0.95, 1.61, 21.95], [2.84, 9.29, 22.05], [0.95, 4.11, 22.53], [0.95, 9.56, 23.76], [2.84, 3.84, 24.23], [0.94, 7.05, 24.27], [2.83, 1.39, 25.05], [2.84, 6.66, 25.91], [0.92, 1.7, 26.73], [2.85, 9.24, 26.48], [0.98, 4.27, 27.35], [0.94, 9.39, 28.07], [2.84, 3.72, 28.97], [1.11, 7.05, 28.7], [3.26, 5.39, 30.88], [6.62, 0.51, 6.98], [4.73, 1.53, 8.34], [6.62, 9.2, 8.26], [4.73, 4.1, 8.8], [4.73, 9.58, 9.94], [6.62, 3.81, 10.47], [4.73, 7.09, 10.55], [6.62, 1.29, 11.12], [6.63, 6.82, 12.25], [4.73, 1.61, 12.81], [6.62, 9.29, 12.91], [4.73, 4.11, 13.39], [4.73, 9.56, 14.61], [6.62, 3.84, 15.09], [4.73, 7.06, 15.2], [6.62, 1.34, 15.68], [6.62, 6.8, 16.9], [4.73, 1.61, 17.38], [6.62, 9.29, 17.48], [4.73, 4.11, 17.96], [4.73, 9.56, 19.18], [6.62, 3.84, 19.66], [4.73, 7.06, 19.77], [6.62, 1.34, 20.25], [6.62, 6.8, 21.47], [4.73, 1.61, 21.95], [6.62, 9.29, 22.05], [4.73, 4.11, 22.53], [4.73, 9.56, 23.76], [6.62, 3.84, 24.23], [4.74, 7.04, 24.27], [6.65, 1.39, 24.99], [6.62, 6.71, 26.0], [4.77, 1.64, 26.71], [6.59, 9.26, 26.47], [4.75, 4.15, 27.35], [4.72, 9.32, 28.11], [6.68, 4.07, 29.15], [4.72, 6.98, 28.64], [6.72, 6.47, 29.97], [3.1, 0.6, 49.02], [6.1, 0.6, 49.02], [0.82, 10.79, 48.33], [4.6, 10.67, 48.41], [5.97, 9.03, 48.06], [3.22, 9.04, 48.06], [6.54, 2.71, 46.57], [2.64, 2.72, 46.57], [6.41, 8.23, 46.44], [2.77, 8.24, 46.45], [0.81, 1.2, 46.63], [4.59, 3.67, 46.37], [4.59, 7.46, 46.32], [0.81, 8.7, 46.68], [4.6, 0.46, 46.64], [0.81, 4.34, 46.62], [6.1, 9.52, 45.13], [6.97, 6.61, 45.48], [2.22, 6.61, 45.48], [3.09, 9.53, 45.14], [4.59, 5.36, 44.93], [0.81, 0.02, 44.73], [4.59, 0.08, 44.75], [0.81, 5.27, 45.04], [3.15, 1.29, 44.42], [2.25, 3.98, 44.39], [6.94, 3.97, 44.39], [6.04, 1.29, 44.42], [2.7, 8.13, 43.02], [6.49, 8.13, 43.02], [2.7, 2.68, 43.02], [6.49, 2.68, 43.02], [4.6, 6.8, 43.02], [0.81, 9.48, 43.02], [0.81, 1.98, 43.01], [4.59, 3.39, 43.02], [0.81, 6.15, 43.02], [4.59, 10.13, 43.02], [2.23, 4.05, 41.63], [3.17, 1.32, 41.63], [6.02, 1.32, 41.63], [6.96, 4.05, 41.63], [0.81, 10.87, 41.21], [4.6, 5.41, 41.21], [0.81, 5.41, 41.21], [4.59, 10.86, 41.21], [6.96, 6.77, 40.79], [6.02, 9.5, 40.79], [3.17, 9.5, 40.79], [2.23, 6.77, 40.78], [6.48, 2.68, 39.4], [2.71, 2.68, 39.41], [6.49, 8.14, 39.4], [2.7, 8.13, 39.4], [0.81, 1.34, 39.41], [4.6, 4.02, 39.41], [4.6, 7.43, 39.4], [0.81, 8.84, 39.41], [4.6, 0.69, 39.41], [0.81, 4.67, 39.4], [6.02, 9.5, 38.02], [6.96, 6.77, 38.02], [2.23, 6.77, 38.02], [3.17, 9.5, 38.02], [4.59, 5.42, 37.6], [0.81, 10.86, 37.6], [4.59, 10.86, 37.6], [0.81, 5.41, 37.6], [3.17, 1.32, 37.17], [2.23, 4.05, 37.18], [6.96, 4.05, 37.17], [6.02, 1.32, 37.17], [2.71, 8.11, 35.91], [6.52, 8.08, 35.89], [2.72, 2.74, 35.83], [6.53, 2.74, 35.82], [4.6, 6.77, 35.79], [0.81, 9.42, 35.86], [0.8, 1.96, 35.81], [4.59, 3.36, 35.82], [0.8, 5.97, 35.74], [4.57, 10.04, 35.82], [2.27, 3.94, 34.39], [3.15, 1.28, 34.42], [6.01, 1.28, 34.46], [6.86, 3.94, 34.32], [0.75, 10.89, 34.18], [4.62, 5.53, 33.96], [0.83, 5.29, 33.76], [4.6, 0.06, 34.12], [6.98, 6.61, 33.43], [6.12, 9.49, 33.71], [3.09, 9.48, 33.7], [2.25, 6.6, 33.43], [6.6, 2.71, 32.05], [2.56, 2.47, 32.21], [6.44, 8.23, 32.33], [2.77, 8.26, 32.34], [0.69, 1.28, 32.32], [4.2, 4.25, 31.89], [4.63, 7.47, 32.47], [0.84, 8.67, 32.17], [4.58, 0.5, 32.28], [0.89, 4.36, 32.14], [6.08, 9.4, 30.89], [3.26, 9.25, 30.86], [0.58, 0.0, 30.58], [4.55, 0.01, 30.41], [2.98, 0.94, 30.22], [6.01, 1.11, 30.14]], "relaxed_positions_A": [[2.84, 0.51, 6.98], [0.95, 1.53, 8.34], [2.84, 9.2, 8.26], [0.94, 4.1, 8.8], [0.94, 9.58, 9.94], [2.84, 3.81, 10.47], [0.95, 7.09, 10.55], [2.84, 1.29, 11.12], [2.84, 6.82, 12.25], [0.95, 1.61, 12.81], [2.84, 9.29, 12.91], [0.95, 4.11, 13.39], [0.95, 9.56, 14.61], [2.84, 3.84, 15.09], [0.95, 7.06, 15.2], [2.84, 1.34, 15.68], [2.84, 6.8, 16.9], [0.95, 1.61, 17.38], [2.84, 9.29, 17.48], [0.95, 4.11, 17.96], [0.95, 9.56, 19.18], [2.84, 3.84, 19.66], [0.95, 7.06, 19.77], [2.84, 1.34, 20.25], [2.84, 6.8, 21.47], [0.95, 1.61, 21.95], [2.84, 9.29, 22.05], [0.95, 4.11, 22.53], [0.95, 9.56, 23.76], [2.84, 3.84, 24.23], [0.93, 7.04, 24.29], [2.83, 1.41, 25.07], [2.84, 6.66, 25.92], [0.93, 1.76, 26.76], [2.85, 9.26, 26.47], [1.01, 4.33, 27.37], [0.95, 9.37, 28.08], [2.87, 3.71, 29.0], [1.13, 7.01, 28.67], [3.29, 5.4, 30.87], [6.62, 0.51, 6.98], [4.73, 1.53, 8.34], [6.62, 9.2, 8.26], [4.73, 4.1, 8.8], [4.73, 9.58, 9.94], [6.62, 3.81, 10.47], [4.73, 7.09, 10.55], [6.62, 1.29, 11.12], [6.63, 6.82, 12.25], [4.73, 1.61, 12.81], [6.62, 9.29, 12.91], [4.73, 4.11, 13.39], [4.73, 9.56, 14.61], [6.62, 3.84, 15.09], [4.73, 7.06, 15.2], [6.62, 1.34, 15.68], [6.62, 6.8, 16.9], [4.73, 1.61, 17.38], [6.62, 9.29, 17.48], [4.73, 4.11, 17.96], [4.73, 9.56, 19.18], [6.62, 3.84, 19.66], [4.73, 7.06, 19.77], [6.62, 1.34, 20.25], [6.62, 6.8, 21.47], [4.73, 1.61, 21.95], [6.62, 9.29, 22.05], [4.73, 4.11, 22.53], [4.73, 9.56, 23.76], [6.62, 3.84, 24.23], [4.74, 7.03, 24.28], [6.66, 1.4, 25.01], [6.61, 6.7, 26.0], [4.78, 1.67, 26.74], [6.59, 9.28, 26.47], [4.78, 4.17, 27.35], [4.72, 9.31, 28.11], [6.69, 4.07, 29.15], [4.72, 6.95, 28.62], [6.72, 6.47, 29.96], [3.08, 0.61, 49.02], [6.09, 0.61, 49.02], [0.8, 10.8, 48.33], [4.59, 10.68, 48.41], [5.95, 9.04, 48.06], [3.2, 9.04, 48.06], [6.53, 2.72, 46.57], [2.63, 2.73, 46.57], [6.4, 8.24, 46.44], [2.76, 8.24, 46.45], [0.8, 1.21, 46.63], [4.58, 3.68, 46.37], [4.58, 7.47, 46.33], [0.79, 8.7, 46.68], [4.59, 0.47, 46.64], [0.79, 4.35, 46.62], [6.08, 9.53, 45.13], [6.95, 6.62, 45.48], [2.2, 6.62, 45.48], [3.08, 9.53, 45.14], [4.58, 5.37, 44.93], [0.8, 0.02, 44.73], [4.58, 0.09, 44.75], [0.8, 5.28, 45.04], [3.13, 1.29, 44.42], [2.24, 3.98, 44.39], [6.93, 3.98, 44.39], [6.03, 1.29, 44.42], [2.69, 8.14, 43.02], [6.48, 8.14, 43.02], [2.69, 2.69, 43.02], [6.47, 2.69, 43.02], [4.58, 6.8, 43.02], [0.8, 9.48, 43.02], [0.8, 1.99, 43.01], [4.58, 3.39, 43.02], [0.8, 6.15, 43.02], [4.58, 10.13, 43.02], [2.22, 4.06, 41.63], [3.16, 1.33, 41.63], [6.0, 1.33, 41.64], [6.95, 4.05, 41.64], [0.79, 10.88, 41.21], [4.58, 5.41, 41.21], [0.79, 5.42, 41.21], [4.58, 10.87, 41.21], [6.94, 6.78, 40.79], [6.0, 9.51, 40.79], [3.16, 9.51, 40.79], [2.22, 6.78, 40.79], [6.47, 2.69, 39.4], [2.69, 2.69, 39.41], [6.47, 8.14, 39.4], [2.69, 8.14, 39.4], [0.8, 1.35, 39.41], [4.58, 4.03, 39.41], [4.58, 7.44, 39.4], [0.8, 8.85, 39.41], [4.58, 0.7, 39.41], [0.79, 4.68, 39.41], [6.0, 9.51, 38.02], [6.95, 6.78, 38.02], [2.22, 6.78, 38.02], [3.16, 9.51, 38.02], [4.58, 5.42, 37.6], [0.8, 10.87, 37.6], [4.58, 10.87, 37.6], [0.8, 5.41, 37.6], [3.16, 1.33, 37.17], [2.22, 4.06, 37.18], [6.94, 4.06, 37.17], [6.0, 1.33, 37.17], [2.69, 8.11, 35.88], [6.52, 8.07, 35.88], [2.71, 2.75, 35.82], [6.52, 2.74, 35.81], [4.59, 6.79, 35.8], [0.8, 9.43, 35.86], [0.79, 1.98, 35.81], [4.58, 3.37, 35.82], [0.79, 5.99, 35.76], [4.56, 10.08, 35.83], [2.25, 3.97, 34.4], [3.14, 1.31, 34.42], [6.0, 1.31, 34.44], [6.86, 3.98, 34.33], [0.73, 10.88, 34.16], [4.64, 5.54, 33.96], [0.82, 5.29, 33.75], [4.6, 0.07, 34.1], [6.97, 6.64, 33.44], [6.1, 9.53, 33.72], [3.08, 9.5, 33.71], [2.23, 6.62, 33.43], [6.58, 2.71, 32.02], [2.57, 2.46, 32.18], [6.42, 8.25, 32.34], [2.76, 8.27, 32.35], [0.68, 1.28, 32.31], [4.21, 4.26, 31.92], [4.62, 7.51, 32.5], [0.82, 8.73, 32.19], [4.54, 0.51, 32.27], [0.87, 4.38, 32.14], [6.06, 9.39, 30.9], [3.27, 9.24, 30.86], [0.56, -0.03, 30.59], [4.53, 0.0, 30.39], [2.96, 0.92, 30.18], [6.0, 1.09, 30.15]], "largest_force_eV_per_A": 0.031}, "notes_on_the_results": {"warnings": ["The slab of Ca₂Ta₂O₇ carries a field, by which its levels are put 0.12 eV higher at the interface than in its middle. The values are less sure for that.", "In the slab of Ca₂Ta₂O₇, the elements' potentials have shifted from the bulk's by amounts that differ by 0.42 eV, and their mean places its edges.", "Ca₂Ta₂O₇'s bare levels, and so the dipole, are those of its partly filled plane, and may be far from a real surface's. So may the line-up, where the crystals hardly bond.", "The joined cell has rearranged, moving an atom of Ge in GeSe by 1.5 Å, and another search could end elsewhere.", "The calculated cell of GeSe differs in shape from its measured one by over 5%, so the fit and the strains may not be the real crystal's."]}, "run_times": ["structure search with the learned potential PET-MAD and D3 (190 atoms): 505 s on 16 vCPUs (Intel Xeon).", "r²SCAN+rVV10 potentials and edges of a bulk crystal in our DFT code, 2 runs (8 to 22 atoms): 7 to 8 s each on 16 vCPUs (AMD EPYC).", "HSE06 band edges of a bulk crystal in our DFT code (8 atoms): 10 s on 16 vCPUs (AMD EPYC).", "HSE06 band edges of a bulk crystal in our DFT code (22 atoms): 15 s on 60 vCPUs (Intel Xeon).", "r²SCAN+rVV10 relaxation of a slab in our DFT code, 3 runs (80 to 190 atoms): 108 to 522 s each on 16 vCPUs (AMD EPYC, Intel Xeon).", "r²SCAN+rVV10 single point of a slab in our DFT code, 3 runs (80 to 190 atoms): 103 to 876 s each on 16 vCPUs (Intel Xeon)."]}